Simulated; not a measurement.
{"material": "amorphous SiO₂/largely crystalline HfO₂ with an oxide layer of 75% Gd and 25% Lu", "family": "dipole layers between amorphous silica and largely crystalline hafnia", "design": {"dopant": "Gd", "codopant": "Lu", "share": 25}, "added_cations_1e14_per_cm2": {"Gd": 5.44, "Lu": 1.81}, "method": "Learned potentials made this structure. NEP89 quenched the two films, and PET-MAD relaxed them, and then, with every mass set to 25 u, melted the middle of the stack at 5000 K, held it at 3200 K for 4.5 ps, cooled it to 1400 K in 9 ps and then to 100 K, and relaxed it. r²SCAN in VASP at 420 eV (PAW, Γ point, dipole correction) then relaxed it for up to 12 steps, towards 0.12 eV/Å. Atoms tagged 0 stayed where the potentials put them, and those tagged 2 moved as one body. A threshold shift is the vacuum step of a blank, which is the same stack with a layer of HfO₂, less this stack's. The learned potential is poor for open 4f shells, so it melted Y in place of Gd, and only the DFT relaxation tells the two apart. There Gd is trivalent, with its 4f electrons held in the core, so their levels are left out of the gap. Our DFT code has no PAW file of Eu, Gd or Yb with 4f in the core, so VASP calculated these cells. The undoped ones are our DFT code's.", "check_against_measurements": "This method missed its check: for six elements, differences between mean shifts were 0.32 V off, where 0.25 was allowed and predicting no change gives 0.44. That supports a large change's direction, and not its size. The other quantities are unchecked. Measured with Gd alone, in other stacks: about −0.35 V from a cap of unknown dose, though +0.11 V without the gate's silicon overlayer (Caraveo-Frescas et al., Applied Physics Letters, 2012). No measured shift was compared for Lu.", "limits": "There is no silicon channel, gate metal or fixed charge, and the layer was put at the interface by hand. The potentials have no explicit long-range electrostatics. PET-MAD's energies favour large dipoles more than r²SCAN's do, so it probably exaggerates differences between layers. The slab's free faces can set its gap. The melt's height is fixed by an assumed volume for each oxide, which the added thickness mostly repeats.", "note": "This is one small glass. Its step scatters from glass to glass by 0.6 to 1.2 V, depending on the layer, so only the mean of many is a prediction. A state's shares are of its weight inside VASP's PAW spheres, and another division would give other shares.", "zero_of_the_shifts": "The blank only adds HfO₂ to HfO₂, which should shift nothing, yet its vacuum step lies 0.26 ± 0.05 V from that of the stack with no layer, for an unknown cause. So the zero of these shifts is unsure by about that much, and those from the blank were mostly more negative than the measured ones.", "threshold_shift_of_all_cells_V": {"mean": -0.464, "standard_error": 0.085, "cells": 128, "mean_from_the_stack_with_no_layer": -0.2}, "r2SCAN": {"vacuum_step_hafnia_less_silica_eV": -2.141, "slab_gap_eV": 3.548, "highest_filled_state_shares": {"O": 0.95, "Si": 0.0, "Hf": 0.0, "Gd": 0.03, "Lu": 0.02}, "lowest_empty_state_shares": {"O": 0.21, "Si": 0.0, "Hf": 0.78, "Gd": 0.0, "Lu": 0.0}, "threshold_shift_V": 0.466, "largest_force_left_eV_per_angstrom": 0.474, "dopants": {"Gd": {"effective_coordination_number": 5.29, "oxygen_bond_angstrom": 2.304, "share_of_its_oxygens_on_Si": 0.5, "share_of_its_oxygens_on_Hf": 0.46}, "Lu": {"effective_coordination_number": 4.63, "oxygen_bond_angstrom": 2.182, "share_of_its_oxygens_on_Si": 0.22, "share_of_its_oxygens_on_Hf": 0.56}}, "Si_O_Si_bridges": 41, "oxygens_on_one_Si": 14, "O_O_bonds": 0}, "structure_from_the_learned_potentials": {"cell_angstrom": [10.5, 10.5, 29.0], "elements": "O O O Si O O O Si Si Si O O O O Si O O O O O O O O O O Si Si O O O Si Si O Si O O Si O O O Si Si Si O Si O O Si O O O O O O O O Si O Si O O Si Si O Si O Si Si O Si O O O Hf O O Hf O O Hf O O O Hf O O Hf Hf Hf O O Hf Hf O O O Hf Hf O O O O O O O Hf O Hf Hf Hf O O O O O O O Hf O O Hf O O Hf O Hf O O O Hf Hf O Hf O O O O O O O O Hf Hf O O O O O O Gd O Lu Gd Lu O Gd O Gd O Gd O Gd O O", "tags": "10011101101011011000001010011010111000100000101001110010001011000011011122122111111212222111221121222212211112121222111122112111111121211222212111111111111111111111", "positions_angstrom": [[5.198, 4.295, 16.963], [8.244, 7.063, 5.106], [1.873, 1.411, 6.925], [3.226, 3.886, 11.999], [3.197, 5.428, 12.499], [2.3, 6.198, 10.066], [1.326, 9.439, 7.194], [7.862, 6.44, 10.777], [9.608, 2.625, 9.514], [7.905, 9.722, 8.401], [6.309, 1.399, 12.012], [9.821, 8.393, 6.384], [9.352, 6.072, 11.339], [10.358, 1.938, 13.371], [4.308, 3.884, 6.314], [1.397, 0.399, 11.803], [5.842, 3.171, 10.028], [9.495, 9.501, 8.731], [7.973, 9.884, 5.191], [5.726, 4.216, 5.591], [7.394, 2.097, 5.458], [3.8, 10.243, 7.419], [6.443, 7.34, 17.031], [7.485, 3.846, 7.508], [7.392, 5.711, 9.401], [7.238, 3.66, 5.895], [0.405, 1.994, 6.674], [0.194, 2.372, 10.666], [6.804, 6.176, 12.011], [1.698, 5.361, 7.661], [4.759, 1.332, 12.661], [2.68, 9.256, 8.042], [3.357, 3.831, 10.389], [2.609, 9.912, 11.276], [8.192, 2.017, 10.059], [7.784, 0.582, 7.521], [1.443, 4.853, 6.131], [3.001, 4.612, 5.62], [1.84, 3.128, 12.508], [8.394, 4.509, 5.116], [8.338, 4.94, 8.366], [3.43, 1.327, 7.315], [1.965, 6.646, 8.6], [0.536, 7.417, 8.657], [6.88, 9.103, 10.983], [4.382, 4.26, 7.918], [9.436, 4.212, 9.3], [0.031, 8.687, 7.787], [7.431, 8.528, 7.363], [6.592, 8.197, 14.349], [2.481, 9.68, 9.641], [5.427, 8.554, 11.327], [0.649, 3.451, 6.038], [0.347, 5.81, 5.327], [6.956, 10.076, 9.675], [4.195, 2.248, 6.227], [9.213, 5.822, 5.642], [9.158, 5.789, 7.269], [6.99, 2.574, 11.026], [9.852, 1.128, 5.794], [4.685, 0.926, 14.201], [0.803, 1.878, 12.073], [8.248, 0.815, 5.967], [3.086, 7.684, 7.982], [8.273, 8.459, 5.948], [10.147, 2.132, 8.07], [7.978, 9.033, 13.848], [4.398, 3.321, 9.273], [3.798, 1.894, 8.787], [6.269, 7.023, 15.463], [4.389, 2.942, 12.603], [7.898, 7.984, 10.385], [9.218, 1.073, 21.618], [5.294, 9.909, 22.319], [9.818, 7.624, 16.475], [4.02, 2.767, 23.517], [5.494, 6.23, 22.006], [3.071, 3.715, 15.467], [9.616, 7.953, 21.202], [3.296, 7.472, 19.506], [8.279, 10.297, 14.75], [2.672, 2.323, 19.316], [5.42, 9.896, 20.137], [2.914, 7.792, 23.263], [7.714, 3.453, 12.191], [1.126, 4.443, 21.823], [5.388, 2.697, 21.976], [7.848, 1.03, 23.154], [0.456, 6.439, 21.806], [2.882, 0.609, 17.379], [5.371, 2.333, 19.911], [3.957, 0.685, 19.287], [2.674, 4.446, 23.126], [3.475, 9.747, 23.711], [9.014, 3.93, 21.346], [7.237, 7.0, 20.982], [0.055, 2.641, 22.083], [1.931, 4.219, 19.875], [6.093, 8.178, 22.808], [6.942, 6.017, 23.504], [3.88, 4.35, 21.481], [6.408, 4.415, 21.599], [2.91, 9.446, 19.314], [8.808, 9.551, 23.117], [1.219, 8.387, 22.354], [0.369, 7.399, 14.854], [6.68, 2.47, 15.466], [1.04, 1.398, 18.208], [8.977, 3.878, 19.295], [8.069, 7.651, 22.678], [3.512, 7.506, 17.448], [9.216, 2.7, 23.636], [8.094, 2.194, 18.773], [1.543, 2.776, 23.688], [1.644, 6.201, 23.567], [1.198, 0.784, 22.148], [9.01, 3.718, 14.802], [7.077, 7.181, 18.953], [5.115, 6.508, 19.718], [4.742, 6.538, 15.025], [10.305, 9.88, 21.555], [3.947, 7.82, 21.605], [10.494, 10.309, 19.612], [3.53, 5.416, 16.364], [6.231, 0.087, 23.894], [2.273, 9.119, 17.097], [1.096, 7.867, 18.4], [0.448, 10.182, 17.132], [9.401, 4.544, 17.411], [0.086, 6.125, 17.708], [6.866, 0.678, 19.28], [1.892, 8.56, 15.238], [7.98, 4.343, 23.002], [5.46, 0.871, 17.866], [6.511, 0.968, 21.59], [2.158, 6.283, 20.599], [3.01, 5.042, 18.408], [6.741, 2.782, 23.484], [9.372, 6.076, 23.014], [3.897, 0.97, 21.64], [4.099, 6.058, 23.525], [9.753, 8.997, 18.257], [2.773, 1.166, 23.287], [0.299, 2.739, 19.831], [7.813, 9.43, 18.785], [2.478, 8.438, 12.004], [9.218, 7.946, 13.76], [0.364, 5.735, 13.656], [7.266, 5.041, 18.811], [4.764, 7.07, 12.638], [7.274, 5.802, 15.072], [7.5, 4.15, 16.372], [5.199, 4.345, 19.122], [4.684, 2.083, 15.954], [0.699, 2.598, 16.825], [8.54, 5.264, 13.283], [1.358, 5.816, 16.123], [1.1, 6.62, 11.657], [9.018, 7.098, 18.703], [0.8, 3.603, 14.875], [3.9, 0.349, 11.69], [8.101, 1.81, 13.927], [7.629, 9.602, 12.352], [0.176, 5.261, 19.568]]}, "structure_after_r2SCAN": {"cell_angstrom": [10.5, 10.5, 29.0], "elements": "O O O Si O O O Si Si Si O O O O Si O O O O O O O O O O Si Si O O O Si Si O Si O O Si O O O Si Si Si O Si O O Si O O O O O O O O Si O Si O O Si Si O Si O Si Si O Si O O O Hf O O Hf O O Hf O O O Hf O O Hf Hf Hf O O Hf Hf O O O Hf Hf O O O O O O O Hf O Hf Hf Hf O O O O O O O Hf O O Hf O O Hf O Hf O O O Hf Hf O Hf O O O O O O O O Hf Hf O O O O O O Gd O Lu Gd Lu O Gd O Gd O Gd O Gd O O", "tags": "10011101101011011000001010011010111000100000101001110010001011000011011122122111111212222111221121222212211112121222111122112111111121211222212111111111111111111111", "positions_angstrom": [[5.165, 4.273, 16.813], [8.244, 7.063, 5.106], [1.873, 1.411, 6.925], [3.173, 3.838, 11.998], [3.066, 5.36, 12.533], [2.33, 6.216, 10.067], [1.326, 9.439, 7.194], [7.773, 6.458, 10.728], [9.58, 2.606, 9.496], [7.905, 9.722, 8.401], [6.234, 1.337, 11.884], [9.821, 8.393, 6.384], [9.256, 6.036, 11.266], [10.27, 1.885, 13.313], [4.308, 3.884, 6.314], [1.289, 0.288, 11.796], [5.825, 3.207, 9.988], [9.495, 9.501, 8.731], [7.973, 9.884, 5.191], [5.726, 4.216, 5.591], [7.394, 2.097, 5.458], [3.8, 10.243, 7.419], [6.389, 7.351, 16.934], [7.485, 3.846, 7.508], [7.358, 5.782, 9.314], [7.238, 3.66, 5.895], [0.405, 1.994, 6.674], [0.16, 2.314, 10.642], [6.689, 6.15, 11.92], [1.698, 5.361, 7.661], [4.714, 1.314, 12.582], [2.68, 9.256, 8.042], [3.321, 3.819, 10.389], [2.556, 9.892, 11.25], [8.161, 1.984, 10.002], [7.784, 0.582, 7.521], [1.443, 4.853, 6.131], [3.001, 4.612, 5.62], [1.826, 2.992, 12.487], [8.394, 4.509, 5.116], [8.338, 4.94, 8.366], [3.43, 1.327, 7.315], [1.965, 6.646, 8.6], [0.536, 7.417, 8.657], [6.893, 9.192, 11.036], [4.382, 4.26, 7.918], [9.402, 4.201, 9.325], [0.031, 8.687, 7.787], [7.431, 8.528, 7.363], [6.655, 8.148, 14.283], [2.436, 9.678, 9.624], [5.445, 8.683, 11.447], [0.649, 3.451, 6.038], [0.347, 5.81, 5.327], [6.96, 10.085, 9.674], [4.195, 2.248, 6.227], [9.213, 5.822, 5.642], [9.158, 5.789, 7.269], [6.945, 2.532, 10.95], [9.852, 1.128, 5.794], [4.651, 0.86, 14.109], [0.746, 1.792, 12.042], [8.248, 0.815, 5.967], [3.086, 7.684, 7.982], [8.273, 8.459, 5.948], [10.147, 2.132, 8.07], [8.041, 8.991, 13.838], [4.369, 3.329, 9.268], [3.798, 1.894, 8.787], [6.251, 6.985, 15.375], [4.385, 2.934, 12.587], [7.869, 8.025, 10.457], [9.179, 1.042, 21.441], [5.255, 9.878, 22.142], [9.833, 7.597, 16.333], [3.982, 2.736, 23.34], [5.454, 6.199, 21.829], [3.044, 3.657, 15.374], [9.58, 7.931, 21.026], [3.24, 7.456, 19.348], [8.389, 10.198, 14.806], [2.658, 2.293, 19.193], [5.405, 9.87, 19.974], [2.875, 7.761, 23.086], [7.654, 3.388, 12.129], [1.087, 4.412, 21.646], [5.348, 2.666, 21.799], [7.809, 0.999, 22.977], [0.417, 6.408, 21.629], [2.882, 0.596, 17.241], [5.352, 2.275, 19.753], [3.945, 0.657, 19.131], [2.635, 4.414, 22.949], [3.436, 9.716, 23.534], [8.974, 3.896, 21.178], [7.209, 6.951, 20.823], [0.016, 2.61, 21.906], [1.915, 4.184, 19.726], [6.054, 8.147, 22.631], [6.903, 5.986, 23.327], [3.841, 4.319, 21.304], [6.369, 4.384, 21.422], [2.901, 9.416, 19.142], [8.769, 9.52, 22.94], [1.18, 8.356, 22.176], [0.395, 7.333, 14.74], [6.65, 2.341, 15.468], [1.031, 1.342, 18.11], [8.973, 3.858, 19.134], [8.03, 7.62, 22.501], [3.474, 7.464, 17.31], [9.178, 2.669, 23.459], [8.045, 2.204, 18.611], [1.504, 2.744, 23.511], [1.605, 6.17, 23.39], [1.159, 0.753, 21.971], [8.924, 3.615, 14.728], [7.069, 7.188, 18.825], [5.08, 6.511, 19.565], [4.721, 6.527, 14.922], [10.266, 9.849, 21.378], [3.908, 7.789, 21.428], [10.455, 10.286, 19.449], [3.5, 5.367, 16.23], [6.192, 0.056, 23.717], [2.274, 9.103, 16.951], [1.082, 7.842, 18.274], [0.468, 10.144, 17.002], [9.381, 4.549, 17.264], [0.072, 6.111, 17.585], [6.849, 0.66, 19.121], [1.899, 8.504, 15.105], [7.941, 4.312, 22.824], [5.446, 0.826, 17.723], [6.472, 0.937, 21.413], [2.135, 6.242, 20.452], [2.966, 5.007, 18.252], [6.702, 2.751, 23.307], [9.333, 6.045, 22.837], [3.858, 0.939, 21.463], [4.06, 6.027, 23.348], [9.742, 8.974, 18.084], [2.734, 1.135, 23.11], [0.278, 2.712, 19.694], [7.81, 9.406, 18.661], [2.484, 8.404, 11.954], [9.264, 7.901, 13.638], [0.292, 5.648, 13.559], [7.268, 5.04, 18.669], [4.626, 7.06, 12.563], [7.231, 5.729, 15.049], [7.473, 4.048, 16.286], [5.194, 4.328, 18.981], [4.64, 2.02, 15.838], [0.655, 2.572, 16.78], [8.451, 5.194, 13.214], [1.344, 5.792, 15.995], [0.947, 6.633, 11.556], [8.999, 7.085, 18.53], [0.735, 3.55, 14.782], [3.787, 0.408, 11.612], [7.997, 1.675, 13.843], [7.708, 9.708, 12.386], [0.148, 5.236, 19.428]]}, "run_times": ["melt and quench of 2 cells with the learned potential PET-MAD, 64 runs (164 atoms): 1,991 to 5,593 s each on 4 vCPUs (AMD EPYC, Intel Xeon).", "r²SCAN relaxation in VASP, 128 runs (164 atoms): 2,190 to 6,919 s each on 16 vCPUs (AMD EPYC, Intel Xeon).", "a step, with no result as it stopped with an error, 8 runs: 3,705 to 4,633 s each on 16 vCPUs (AMD EPYC, Intel Xeon)."]}